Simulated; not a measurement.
{"material": "amorphous SiO₂/largely crystalline HfO₂ with an oxide layer of 50% Eu and 50% Zr", "family": "dipole layers between amorphous silica and largely crystalline hafnia", "design": {"dopant": "Zr", "codopant": "Eu", "share": 50}, "added_cations_1e14_per_cm2": {"Eu": 3.63, "Zr": 3.63}, "method": "Learned potentials made this structure. NEP89 quenched the two films, and PET-MAD relaxed them, and then, with every mass set to 25 u, melted the middle of the stack at 5000 K, held it at 3200 K for 4.5 ps, cooled it to 1400 K in 9 ps and then to 100 K, and relaxed it. r²SCAN in VASP at 420 eV (PAW, Γ point, dipole correction) then relaxed it for up to 12 steps, towards 0.12 eV/Å. Atoms tagged 0 stayed where the potentials put them, and those tagged 2 moved as one body. A threshold shift is the vacuum step of a blank, which is the same stack with a layer of HfO₂, less this stack's. The learned potential is poor for open 4f shells, so it melted Y in place of Eu, and only the DFT relaxation tells the two apart. There Eu is trivalent, with its 4f electrons held in the core, so their levels are left out of the gap. Our DFT code has no PAW file of Eu, Gd or Yb with 4f in the core, so VASP calculated these cells. The undoped ones are our DFT code's.", "check_against_measurements": "This method missed its check: for six elements, differences between mean shifts were 0.32 V off, where 0.25 was allowed and predicting no change gives 0.44. That supports a large change's direction, and not its size. The other quantities are unchecked. No measured shift was compared for Eu. No measured shift was compared for Zr.", "limits": "There is no silicon channel, gate metal or fixed charge, and the layer was put at the interface by hand. The potentials have no explicit long-range electrostatics. PET-MAD's energies favour large dipoles more than r²SCAN's do, so it probably exaggerates differences between layers. The slab's free faces can set its gap. The melt's height is fixed by an assumed volume for each oxide, which the added thickness mostly repeats.", "note": "This is one small glass. Its step scatters from glass to glass by 0.6 to 1.2 V, depending on the layer, so only the mean of many is a prediction. A state's shares are of its weight inside VASP's PAW spheres, and another division would give other shares.", "zero_of_the_shifts": "The blank only adds HfO₂ to HfO₂, which should shift nothing, yet its vacuum step lies 0.26 ± 0.05 V from that of the stack with no layer, for an unknown cause. So the zero of these shifts is unsure by about that much, and those from the blank were mostly more negative than the measured ones.", "threshold_shift_of_all_cells_V": {"mean": -0.274, "standard_error": 0.07, "cells": 127, "mean_from_the_stack_with_no_layer": -0.013}, "r2SCAN": {"vacuum_step_hafnia_less_silica_eV": -1.08, "slab_gap_eV": 4.101, "highest_filled_state_shares": {"O": 0.91, "Si": 0.0, "Hf": 0.09, "Zr": 0.0, "Eu": 0.0}, "lowest_empty_state_shares": {"O": 0.17, "Si": 0.01, "Hf": 0.51, "Zr": 0.17, "Eu": 0.14}, "threshold_shift_V": -0.542, "largest_force_left_eV_per_angstrom": 0.154, "dopants": {"Eu": {"effective_coordination_number": 5.2, "oxygen_bond_angstrom": 2.324, "share_of_its_oxygens_on_Si": 0.38, "share_of_its_oxygens_on_Hf": 0.62}, "Zr": {"effective_coordination_number": 4.83, "oxygen_bond_angstrom": 2.05, "share_of_its_oxygens_on_Si": 0.24, "share_of_its_oxygens_on_Hf": 0.65}}, "Si_O_Si_bridges": 44, "oxygens_on_one_Si": 8, "O_O_bonds": 0}, "structure_from_the_learned_potentials": {"cell_angstrom": [10.5, 10.5, 29.0], "elements": "O Si O Si O O O Si Si Si Si O O O O O O O Si O O O O O O O O Si Si O O O Si Si Si Si O O O O O Si O Si Si O O Si O O O Si Si Si O O Si O O O O O O O O O O Si Si O O Si O O O O Hf O Hf O Hf O O O O O O O Hf O O O O Hf O Hf Hf Hf Hf Hf O O O O O O O O Hf Hf O O O O O O O O Hf Hf O O Hf O Hf O O Hf O Hf O Hf O O Hf O Hf O Hf Hf O Hf O O Zr O Eu Eu Eu O O O O O Zr O Zr O O O Eu Zr O O O O", "tags": "1110001101110111100011001101110100101100111100011110000000010000010000011221121111111212211212212211222212111121112221121222222221121121221211221111111111111111111111", "positions_angstrom": [[8.428, 6.725, 11.583], [5.276, 0.596, 12.742], [6.88, 2.516, 9.956], [8.991, 2.382, 6.255], [5.299, 9.043, 7.154], [9.316, 6.219, 5.169], [10.046, 1.547, 17.911], [9.578, 1.18, 11.052], [4.609, 7.704, 7.737], [1.634, 2.262, 9.66], [7.063, 2.769, 11.553], [2.376, 9.304, 10.562], [9.418, 9.768, 7.517], [10.19, 10.024, 15.822], [7.127, 5.384, 9.66], [3.155, 7.029, 11.46], [4.072, 5.305, 9.625], [3.86, 3.095, 8.043], [1.38, 1.75, 6.614], [6.755, 5.609, 5.162], [4.185, 0.796, 13.931], [4.648, 7.772, 9.355], [10.026, 8.776, 5.168], [5.055, 3.831, 5.903], [7.112, 4.337, 12.007], [8.75, 0.737, 9.726], [8.08, 2.36, 7.609], [4.376, 6.647, 10.499], [9.877, 7.034, 10.738], [9.931, 4.82, 12.762], [10.437, 7.407, 7.367], [8.472, 2.05, 11.997], [5.292, 5.45, 5.835], [2.692, 6.386, 6.186], [3.441, 0.024, 10.252], [8.342, 5.941, 8.795], [8.337, 6.014, 19.263], [9.755, 5.81, 9.648], [0.071, 2.704, 6.528], [8.96, 0.892, 5.551], [1.943, 3.848, 9.511], [9.232, 8.866, 16.39], [0.235, 2.16, 10.48], [2.029, 8.188, 11.741], [9.948, 10.167, 6.018], [8.339, 5.241, 7.354], [8.464, 3.611, 5.336], [7.587, 1.487, 8.889], [9.951, 4.954, 17.513], [2.053, 8.851, 13.177], [4.655, 10.445, 11.36], [4.161, 2.634, 6.52], [5.199, 0.071, 7.669], [8.218, 5.172, 5.735], [0.951, 0.298, 6.016], [2.693, 2.35, 5.849], [10.4, 7.28, 5.736], [2.547, 5.174, 7.279], [3.906, 0.121, 8.648], [10.142, 8.426, 9.879], [8.208, 7.57, 8.636], [5.4, 6.366, 7.202], [3.919, 6.022, 5.152], [6.625, 0.3, 8.377], [1.715, 1.569, 8.178], [2.72, 1.448, 10.534], [4.995, 1.237, 6.543], [9.597, 8.398, 8.367], [3.162, 4.442, 8.607], [3.12, 7.67, 7.08], [1.366, 6.71, 5.334], [7.109, 5.757, 11.23], [2.396, 0.876, 16.008], [1.912, 9.724, 23.844], [1.913, 6.226, 23.848], [1.354, 3.364, 16.016], [0.554, 1.49, 16.251], [1.91, 2.724, 23.844], [10.117, 4.634, 19.548], [7.691, 9.486, 16.08], [3.319, 4.235, 19.759], [2.375, 3.316, 13.451], [0.121, 9.422, 20.104], [3.022, 6.608, 19.885], [1.642, 4.591, 18.716], [4.317, 4.476, 21.834], [4.677, 4.602, 18.394], [9.567, 4.482, 21.833], [3.063, 7.975, 23.42], [7.444, 1.484, 15.454], [5.004, 7.452, 17.785], [9.57, 7.974, 21.835], [5.45, 3.911, 15.394], [3.06, 0.975, 23.417], [6.838, 0.977, 22.031], [1.426, 5.468, 16.786], [0.477, 9.724, 22.315], [5.728, 6.226, 22.319], [4.628, 7.803, 19.667], [5.092, 5.817, 16.693], [9.564, 0.981, 21.832], [1.592, 4.476, 22.03], [9.603, 9.728, 23.783], [9.601, 2.729, 23.784], [5.61, 9.59, 20.224], [9.605, 6.226, 23.79], [0.324, 2.789, 20.261], [6.782, 6.795, 15.79], [9.308, 1.513, 19.707], [6.644, 4.339, 19.389], [6.842, 4.478, 22.028], [1.393, 7.345, 17.589], [8.422, 3.309, 19.697], [5.875, 2.086, 12.398], [4.313, 0.976, 21.834], [7.164, 6.226, 23.847], [4.354, 9.727, 23.792], [7.011, 2.58, 17.726], [6.958, 0.662, 17.388], [8.309, 0.977, 23.416], [3.276, 5.318, 16.101], [4.354, 6.224, 23.788], [8.313, 7.975, 23.418], [1.597, 7.976, 22.028], [3.06, 4.474, 23.418], [7.161, 2.728, 23.845], [6.844, 7.975, 22.03], [5.724, 2.727, 22.318], [7.163, 9.725, 23.845], [4.166, 0.634, 19.619], [6.909, 4.957, 17.415], [5.725, 9.725, 22.319], [7.982, 0.061, 19.052], [4.648, 8.3, 14.857], [0.474, 2.726, 22.315], [0.316, 6.417, 20.234], [8.311, 4.477, 23.418], [1.588, 0.975, 22.028], [8.461, 6.225, 17.151], [0.476, 6.227, 22.318], [5.626, 2.836, 20.24], [1.51, 7.946, 19.447], [4.319, 7.982, 21.837], [4.351, 2.726, 23.787], [9.443, 6.347, 13.923], [0.599, 7.246, 11.781], [3.493, 2.78, 15.128], [8.749, 0.25, 13.842], [3.027, 9.614, 14.844], [0.694, 5.677, 14.849], [10.123, 1.975, 14.529], [8.99, 8.242, 17.88], [6.514, 10.177, 13.303], [3.09, 2.284, 19.543], [6.573, 8.419, 14.641], [3.073, 9.373, 19.458], [7.264, 3.434, 15.864], [9.962, 0.041, 12.077], [8.378, 8.197, 13.709], [5.817, 6.185, 20.237], [8.527, 8.394, 19.95], [0.593, 3.761, 13.963], [8.54, 4.947, 15.199], [9.579, 7.406, 15.776], [5.083, 0.52, 17.847], [5.698, 6.516, 11.476]]}, "structure_after_r2SCAN": {"cell_angstrom": [10.5, 10.5, 29.0], "elements": "O Si O Si O O O Si Si Si Si O O O O O O O Si O O O O O O O O Si Si O O O Si Si Si Si O O O O O Si O Si Si O O Si O O O Si Si Si O O Si O O O O O O O O O O Si Si O O Si O O O O Hf O Hf O Hf O O O O O O O Hf O O O O Hf O Hf Hf Hf Hf Hf O O O O O O O O Hf Hf O O O O O O O O Hf Hf O O Hf O Hf O O Hf O Hf O Hf O O Hf O Hf O Hf Hf O Hf O O Zr O Eu Eu Eu O O O O O Zr O Zr O O O Eu Zr O O O O", "tags": "1110001101110111100011001101110100101100111100011110000000010000010000011221121111111212211212212211222212111121112221121222222221121121221211221111111111111111111111", "positions_angstrom": [[8.463, 6.71, 11.56], [5.451, 0.527, 12.684], [6.903, 2.501, 9.968], [8.991, 2.382, 6.255], [5.299, 9.043, 7.154], [9.316, 6.219, 5.169], [10.513, 1.748, 17.732], [9.65, 1.202, 10.964], [4.609, 7.704, 7.737], [1.665, 2.278, 9.646], [7.133, 2.759, 11.559], [2.441, 9.332, 10.621], [9.418, 9.768, 7.517], [10.652, 10.153, 15.718], [7.149, 5.36, 9.667], [3.168, 7.018, 11.443], [4.09, 5.301, 9.607], [3.86, 3.095, 8.043], [1.38, 1.75, 6.614], [6.755, 5.609, 5.162], [4.4, 0.614, 13.906], [4.661, 7.764, 9.355], [10.026, 8.776, 5.168], [5.055, 3.831, 5.903], [7.194, 4.323, 12.014], [8.776, 0.734, 9.685], [8.08, 2.36, 7.609], [4.4, 6.627, 10.496], [9.905, 7.037, 10.727], [10.278, 4.889, 12.634], [10.437, 7.407, 7.367], [8.563, 2.046, 11.952], [5.292, 5.45, 5.835], [2.692, 6.386, 6.186], [3.492, 0.048, 10.264], [8.342, 5.941, 8.795], [8.879, 6.102, 19.107], [9.778, 5.822, 9.625], [0.071, 2.704, 6.528], [8.96, 0.892, 5.551], [1.956, 3.863, 9.514], [9.681, 8.984, 16.244], [0.239, 2.238, 10.392], [2.097, 8.209, 11.781], [9.948, 10.167, 6.018], [8.339, 5.241, 7.354], [8.464, 3.611, 5.336], [7.593, 1.482, 8.883], [10.474, 5.096, 17.347], [2.169, 8.789, 13.252], [4.777, 10.466, 11.285], [4.161, 2.634, 6.52], [5.199, 0.071, 7.669], [8.218, 5.172, 5.735], [0.951, 0.298, 6.016], [2.693, 2.35, 5.849], [10.4, 7.28, 5.736], [2.547, 5.174, 7.279], [3.906, 0.121, 8.648], [10.163, 8.427, 9.867], [8.208, 7.57, 8.636], [5.4, 6.366, 7.202], [3.919, 6.022, 5.152], [6.625, 0.3, 8.377], [1.715, 1.569, 8.178], [2.739, 1.46, 10.535], [4.995, 1.237, 6.543], [9.597, 8.398, 8.367], [3.162, 4.442, 8.607], [3.12, 7.67, 7.08], [1.366, 6.71, 5.334], [7.145, 5.74, 11.239], [2.813, 0.922, 15.972], [2.503, 9.85, 23.656], [2.504, 6.352, 23.66], [1.835, 3.469, 15.826], [1.01, 1.62, 16.094], [2.501, 2.85, 23.656], [10.656, 4.765, 19.368], [8.155, 9.64, 15.933], [3.816, 4.406, 19.598], [2.81, 3.378, 13.246], [0.706, 9.551, 19.932], [3.557, 6.746, 19.733], [2.175, 4.723, 18.522], [4.908, 4.603, 21.647], [5.193, 4.756, 18.269], [10.158, 4.608, 21.646], [3.654, 8.101, 23.232], [7.794, 1.634, 15.324], [5.426, 7.608, 17.614], [10.161, 8.1, 21.647], [5.906, 4.081, 15.274], [3.65, 1.101, 23.229], [7.429, 1.103, 21.843], [1.915, 5.584, 16.602], [1.068, 9.85, 22.127], [6.319, 6.352, 22.131], [5.165, 7.936, 19.504], [5.557, 5.96, 16.552], [10.155, 1.107, 21.644], [2.183, 4.603, 21.842], [10.194, 9.854, 23.595], [10.192, 2.855, 23.596], [6.198, 9.706, 20.047], [10.196, 6.352, 23.602], [0.887, 2.921, 20.082], [7.276, 6.963, 15.754], [9.864, 1.661, 19.552], [7.195, 4.448, 19.227], [7.433, 4.604, 21.841], [1.953, 7.499, 17.39], [8.986, 3.445, 19.526], [5.959, 2.078, 12.427], [4.904, 1.102, 21.646], [7.755, 6.352, 23.66], [4.945, 9.853, 23.604], [7.524, 2.74, 17.605], [7.466, 0.836, 17.261], [8.9, 1.103, 23.228], [3.75, 5.46, 15.961], [4.945, 6.35, 23.6], [8.904, 8.101, 23.231], [2.188, 8.102, 21.84], [3.651, 4.6, 23.23], [7.752, 2.854, 23.658], [7.435, 8.101, 21.842], [6.315, 2.853, 22.13], [7.754, 9.851, 23.657], [4.701, 0.773, 19.484], [7.398, 5.1, 17.277], [6.316, 9.851, 22.131], [8.536, 0.239, 18.883], [5.032, 8.174, 14.736], [1.065, 2.853, 22.127], [0.886, 6.535, 20.053], [8.902, 4.603, 23.23], [2.179, 1.102, 21.84], [8.955, 6.344, 17.009], [1.067, 6.353, 22.131], [6.239, 2.929, 20.077], [2.055, 8.073, 19.275], [4.91, 8.108, 21.649], [4.942, 2.852, 23.599], [9.891, 6.467, 13.79], [0.62, 7.317, 11.79], [3.967, 2.792, 14.937], [9.078, 0.352, 13.79], [3.262, 9.416, 14.996], [1.156, 5.772, 14.676], [10.549, 2.096, 14.385], [9.44, 8.341, 17.72], [6.766, 10.183, 13.166], [3.68, 2.442, 19.426], [6.943, 8.509, 14.551], [3.627, 9.501, 19.328], [7.716, 3.602, 15.734], [10.176, 0.078, 11.93], [8.715, 8.246, 13.606], [6.392, 6.36, 20.059], [8.958, 8.544, 19.818], [1.037, 3.857, 13.789], [8.986, 5.104, 15.098], [10.075, 7.542, 15.621], [5.606, 0.663, 17.714], [5.723, 6.482, 11.461]]}, "run_times": ["melt and quench of 2 cells with the learned potential PET-MAD, 64 runs (166 atoms): 3,130 to 5,239 s each on 4 vCPUs (AMD EPYC, Intel Xeon).", "r²SCAN relaxation in VASP, 128 runs (166 atoms): 823 to 12,157 s each on 16 vCPUs (AMD EPYC, Intel Xeon).", "HSE06 single point in VASP, 4 runs (166 atoms): 1,653 to 2,322 s each on 16 vCPUs (AMD EPYC, Intel Xeon)."]}